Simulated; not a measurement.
{"formula": "C8H16N2O8S2", "space_group": "P-1", "property": "relaxed structure and formation energy", "method": {"name": "r²SCAN+rVV10", "program": "dft", "known_error": "On molecular and organic crystals with hydrogen in our tests, none with a Hubbard U, it put 14 formation energies 0.1 eV per atom below their measured enthalpies, and made volumes 5% too small, on average. Its competing phases and elements may have used any of our builds. Put on one zero, their energies agreed within 0.13 meV per atom in nine of ten, but about one magnetic run in fifty ended in another state."}, "notes": ["The hull is built from a list of measured and predicted phases of these elements, in the same method. Most of those were relaxed by a learned potential and then loosely by DFT, which in a few left the potential's cell as it was.", "The formation energy leaves out zero-point energy, which matters with so much hydrogen, and in our tests those of compounds rich in N–H bonds lay 0.06 to 0.19 eV per atom below their measured enthalpies.", "The cohesive energy is relative to free atoms, and not to free molecules.", "An organic compound can lie far above the hull and still keep, since its bonds change only over high barriers.", "The groups are judged by their atoms' distances, and leave out bonds to metals.", "A label such as C1 counts that element's sites, in the structure's order.", "The formation energy is relative to graphite, H₂ molecules, O₂ molecules, N₂ molecules and orthorhombic S₈.", "Our list of phases has no other structure of this formula, so none was compared.", "In a crystal of molecules, the gap in r²SCAN+rVV10 was typically 35 to 45% narrower than by G₀W₀ in our tests."], "values": {"formation_energy_eV_per_atom": -0.609, "energy_above_hull_meV_per_atom": 130, "cohesive_energy_eV_per_atom": 4.43, "band_gap_eV": 3.65, "gap_is_direct": false, "least_direct_gap_eV": 3.68, "density_g_per_cm3": 1.74, "volume_Å3_per_atom": 8.8, "magnetic_order": "none", "covalent_groups_of_non_metals_per_formula_unit": {"C3H8NO2S": 2, "C2O4": 1}, "dimensions_of_bonding": 0, "is_polar": false, "nearest_neighbours_Å": {"H–N": 1.03, "H–O": 1.06, "C–H": 1.09, "C–O": 1.22, "H–S": 1.35}, "neighbours": {"C1": "1 H at 1.09 Å, 1 N at 1.48 Å and 2 C at 1.52 Å", "C2": "2 H at 1.09 Å (109° apart), 1 C at 1.52 Å and 1 S at 1.83 Å (C–C–S 111°)", "C3 and C4": "2 O at 1.22 to 1.31 Å (125 to 126° apart) and 1 C at 1.52 to 1.55 Å", "H1, H2 and H5": "1 C at 1.09 Å", "H3 and H4": "1 N at 1.03 to 1.04 Å, facing 1 O at 1.85 to 1.88 Å (N–H···O 150 to 171°)", "H6": "1 S at 1.35 Å, facing 1 O at 2.23 Å (S–H···O 155°)", "H7": "1 N at 1.03 Å, facing 1 O at 2.14 Å (N–H···O 132°)", "H8": "1 O at 1.06 Å, facing 1 O at 1.43 Å (O–H···O 174°)", "O1, O2 and O4": "1 C at 1.22 to 1.26 Å", "O3": "1 H at 1.06 Å and 1 C at 1.31 Å", "N": "3 H (2 at 1.03 and 1 at 1.04 Å) and 1 C at 1.48 Å", "S": "1 H at 1.35 Å and 1 C at 1.83 Å"}, "lowest_mixture_of_other_formulas": [{"formula": "(NH4)2SO4", "space_group": "Pna2_1", "share_of_atoms": 0.417, "formation_energy_eV_per_atom": -0.92, "structure_is_from": "the Materials Project"}, {"formula": "H2O", "space_group": "R-3", "share_of_atoms": 0.333, "formation_energy_eV_per_atom": -1.067, "structure_is_from": "the Materials Project"}, {"formula": "C", "share_of_atoms": 0.222}, {"formula": "S", "share_of_atoms": 0.028}], "energy_above_that_mixture_meV_per_atom": 130}, "measured": ["Measured at 250 K: a = 5.267 Å, b = 6.633 Å, c = 10.411 Å, α = 86.96°, β = 76.89° and γ = 70.23° (Minkov et al., CrystEngComm, 2012; COD 7208450). The relaxed volume is 5.0% smaller. In the measured cell, the relaxed fractional coordinates put every atom but H within 0.09 Å of its measured place, and every H within 0.26 Å. A measured place of H is often rough, above all where it was found with X-rays, which hardly see H and put it too near the atom that it is bonded to.", "Measured: volume 9.32 Å³/atom (295 K, diffraction)."], "structure": {"cell": {"a": 5.23, "b": 6.452, "c": 10.194, "alpha": 88.34, "beta": 77.26, "gamma": 70.9}, "sites": [["C", "2i", 0.0484, 0.0066, 0.2218], ["C", "2i", 0.069, 0.1951, 0.1321], ["C", "2i", 0.1348, 0.4141, 0.5132], ["C", "2i", 0.3264, 0.8825, 0.2554], ["H", "2i", 0.0062, 0.1141, 0.8297], ["H", "2i", 0.1223, 0.3143, 0.1847], ["H", "2i", 0.1532, 0.7766, 0.6128], ["H", "2i", 0.1695, 0.0323, 0.5828], ["H", "2i", 0.2327, 0.1301, 0.0425], ["H", "2i", 0.2626, 0.4585, 0.8938], ["H", "2i", 0.3651, 0.8677, 0.6756], ["H", "2i", 0.5037, 0.6693, 0.3761], ["O", "2i", 0.2265, 0.2319, 0.4508], ["O", "2i", 0.2395, 0.4755, 0.5992], ["O", "2i", 0.3056, 0.7623, 0.3599], ["O", "2i", 0.4551, 0.1107, 0.8148], ["N", "2i", 0.1724, 0.9145, 0.654], ["S", "2i", 0.2598, 0.6637, 0.9164]], "relaxed_in": "r²SCAN+rVV10", "before_relaxation": {"source": "a measured one from the Crystallography Open Database", "space_group": "P-1", "cell": {"a": 5.267, "b": 6.633, "c": 10.411, "alpha": 86.96, "beta": 76.89, "gamma": 70.23}, "sites": [["C", "2i", 0.0504, 0.013, 0.2242], ["C", "2i", 0.0668, 0.1982, 0.134], ["C", "2i", 0.1334, 0.4141, 0.5138], ["C", "2i", 0.3315, 0.8884, 0.2556], ["H", "2i", 0.0054, 0.0861, 0.8221], ["H", "2i", 0.1199, 0.2988, 0.1788], ["H", "2i", 0.1287, 0.8048, 0.6137], ["H", "2i", 0.1552, 0.0186, 0.5958], ["H", "2i", 0.2108, 0.143, 0.054], ["H", "2i", 0.275, 0.482, 0.897], ["H", "2i", 0.3312, 0.8577, 0.6698], ["H", "2i", 0.4703, 0.7042, 0.3708], ["O", "2i", 0.2235, 0.2381, 0.4543], ["O", "2i", 0.2369, 0.4706, 0.598], ["O", "2i", 0.3128, 0.7723, 0.3598], ["O", "2i", 0.4547, 0.1049, 0.8153], ["N", "2i", 0.1622, 0.9094, 0.6515], ["S", "2i", 0.2595, 0.6602, 0.9123]]}}, "notes_on_the_results": {"notes": ["DFT reaches this structure both by itself and after a learned potential has taken the relaxation's first steps. No distortion of lower symmetry was looked for, except any that an order of spins or orbitals brings, so the crystal may be unstable against one.", "The strongest bonds, judged by their lengths, form separate C₃H₈O₂NS and C₂O₄ groups, and the shortest contact between those is H–O at 1.43 Å. Between atoms other than H it is O–O at 2.49 Å.", "No moments survive from a start with parallel spins.", "The band gap is indirect, from the zone-boundary point k = (0.5, 0.5, 0.5) to the zone-boundary point k = (0.5, 0.5, 0). The least direct gap lies at the zone-boundary point k = (0.5, 0.5, 0). Here k is in the reciprocal axes of the conventional cell."]}, "run_times": {"relaxation_and_ground_state": ["The learned potential PET-MAD, first guess at the structure, which DFT may not use (36 atoms): 35 s on 4 vCPUs (AMD EPYC).", "r²SCAN+rVV10 single point, 2 runs (36 atoms, 32 k-points, spin-polarised): 10 s each on 16 vCPUs (AMD EPYC).", "r²SCAN+rVV10 relaxation, 3 runs (36 atoms): from 13 s (24 k-points, 10 steps) to 25 s (32 k-points, 12 steps) on 16 vCPUs (AMD EPYC), summing to 56 s.", "r²SCAN+rVV10 single point with band energies, 2 runs (36 atoms, 32 k-points): 7 s (bands at 30 k-points) and 13 s (bands at 132 k-points) on 16 vCPUs (AMD EPYC).", "Together these used 28 vCPU-minutes."]}}